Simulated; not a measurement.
{"formula": "SrMoO4", "space_group": "I4_1/a", "property": "the electronic and static permittivities, Born charges and optical vibrations at Γ", "method": {"name": "the dielectric response, starting from the crystal as relaxed in r²SCAN+D4", "program": "our DFT code", "run_in": "r²SCAN+D4", "as_run": ["Our DFT code calculated the response to a field by perturbation theory in r²SCAN, and the vibrations at Γ from displacements in r²SCAN+D4, for the relaxed crystal."], "by_quantity": ["birefringence: r²SCAN, of the electrons alone, at long wavelengths; in size", "electronic permittivity: r²SCAN", "refractive index: r²SCAN, of the electrons alone, at long wavelengths"], "in_general": "Perturbation theory gives the electronic permittivity and, except in most magnets, the Born charges. Where it can't take the ground state's functional, another stands in. Harmonic vibrations give the ions' part. Against measurements, r²SCAN's electronic permittivity was typically 5% off (HSE06's 2%), at worst 31% high or 66% low, and the top frequency 3%. Across 120 crystals, r²SCAN's static permittivity was typically 4% off below 20, and 21% above. Our DFT code gives the electrons' response and force constants. A repeat uses VASP. Our own scripts take slopes where runs give only forces or Berry phases, impose symmetry and sum rules, find the modes, and apply Gonze and Lee's formulas."}, "notes": ["Our DFT code calculated the response to a field by perturbation theory in r²SCAN, and the vibrations at Γ from displacements in r²SCAN+D4, for the relaxed crystal."], "structure": {"origin_choice": 2, "cell": {"a": 5.394, "c": 11.933}, "sites": [["Sr", "4a", 0, 0.25, 0.125], ["Mo", "4b", 0, 0.25, 0.625], ["O", "16f", 0.1391, 0.0136, 0.7068]], "relaxed_in": "r²SCAN+D4", "starting_structure": "a measured one from the Crystallography Open Database"}, "values": {"electronic_permittivity": "3.48 (in r²SCAN)", "static_permittivity": 9.2, "refractive_index": "1.866 (in r²SCAN)", "birefringence": "0.002 (in r²SCAN)", "lowest_optical_vibration_at_Γ_in_cm⁻¹": 97, "highest_vibration_at_Γ_without_the_longitudinal_shift_in_cm⁻¹": 905, "highest_vibration_at_Γ_with_the_longitudinal_shift_in_cm⁻¹": 920}, "notes_on_the_results": {"notes": ["Electronic permittivity ε∞, with the ions held: 3.48 in the plane of a and b and 3.49 along c, with a mean of 3.48. Well below the gap and above the vibrations, the mean gives a refractive index of 1.866, and the birefringence is 0.002, with the higher index for a field along c.", "Born charges in e, as means over directions: Sr +2.88, Mo +4.27, O −1.79 (principal values −3.25, −1.14 and −0.98).", "Static permittivity, with the ions free and the cell held: 9.84 in the plane of a and b and 7.82 along c, with a mean of 9.16. Of the 5.68 that the ions add to the mean, 2.20 comes from the vibration at 131 cm⁻¹ (kinetic energy 77% O and 21% Sr), 1.07 from that at 170 cm⁻¹ (43% Sr, 33% O and 24% Mo) and 0.65 from that at 157 cm⁻¹ (63% Sr and 28% Mo). The polar vibrations' mean frequency, weighted by what each adds and taken over inverse squares, is 167 cm⁻¹.", "Optical vibrations at Γ, without the longitudinal shift, run from 97 to 905 cm⁻¹, and number 33. The lowest one's kinetic energy is 63% Mo, 22% O and 15% Sr, and the highest one's 100% O. With the field that a long polar wave brings, the highest frequency in any direction is 920 cm⁻¹, and that vibration's kinetic energy is 79% O and 21% Mo."]}, "run_times": {"this_calculation": ["Our DFT code, r²SCAN+D4 finite-difference Γ-point phonons with their ground state (12 atoms, 75 k-points): 3.4 min on 16 vCPUs (Intel Xeon).", "Our DFT code, r²SCAN DFPT permittivity and Born charges with their ground state (12 atoms, 75 k-points): 74 s on 16 vCPUs (Intel Xeon).", "Together these used 75 vCPU-minutes."]}}